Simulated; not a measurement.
{"formula": "RhGa4Al", "space_group": "I4/mcm", "property": "electric field gradients and quadrupole couplings", "method": {"name": "r²SCAN", "program": "dft", "known_error": "In our tests on 74 crystals, 83 quadrupole couplings of various elements lay typically 10% from the measured ones, and within 25% four times in five, though small ones can be far off."}, "notes": ["The gradients are for atoms at rest. Vzz is the tensor's principal value of largest size. A coupling is the size of eQVzz/h, for the isotope's tabulated quadrupole moment Q (Stone, IAEA, INDC(NDS)-0833, 2021)."], "caution": "Some of these results are doubtful; see the notes after them.", "structure": {"cell": {"a": 6.41, "c": 9.614}, "sites": [["Rh", "4a", 0, 0, 0.25], ["Ga", "16l", 0.1502, 0.6502, 0.1418], ["Al", "4c", 0, 0, 0]], "relaxed_in": "r²SCAN", "starting_structure": "a guess, made by putting other elements into another crystal's structure, and relaxing or resizing it with learned potentials"}, "values": {"sites": {"Rh": {"Vzz_1e21_V_per_m2": null}, "Ga": {"Vzz_1e21_V_per_m2": -4.13, "asymmetry": 0.91, "isotope": "69Ga", "quadrupole_coupling_size_MHz": 17.1, "highest_NQR_line_MHz": 9.66}, "Al": {"Vzz_1e21_V_per_m2": -5.04, "asymmetry": 0.0, "Vzz_axis": "along c (towards a neighbouring Rh)", "isotope": "27Al", "quadrupole_coupling_size_MHz": 17.9, "highest_NQR_line_MHz": 5.36}}}, "ground_state": {"method": "r²SCAN", "program": "dft", "energy_above_hull_meV_per_atom": 27, "magnetic_order": "none"}, "notes_on_the_results": {"notes": ["In 10²¹ V/m², Vzz comes out as +0.62 (asymmetry 0.00) at Rh. That isn't given as a value, since it changes much with the k-points.", "By Löwdin's projections, Al's p orbital along the axis of Vzz holds 0.78 electrons, and the two across it 0.58 each on average. These counts move charge from anions to cations, so they compare only between sites with like neighbours, and to about 0.03 electron. In our tests such counts followed large changes of a gradient, but not always those of about 10%.", "At Ga, a coarser mesh of k-points may change the gradient by up to a quarter, or by 0.04 × 10²¹ V/m² where it is small.", "Where the asymmetry is near 1, Vzz's sign and axis say little."]}, "run_times": {"this_property": ["r²SCAN single point with electric field gradients (12 atoms, 10×10×10 k-mesh): 10 s on 16 vCPUs (Intel Xeon).", "r²SCAN single point with electric field gradients (12 atoms, 432 k-points): 17 s on 4 vCPUs (AMD EPYC).", "r²SCAN single point (12 atoms, 432 k-points): 24 s on 4 vCPUs (AMD EPYC).", "Together these used 5.4 vCPU-minutes."]}}